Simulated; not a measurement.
{"formula": "BeNiPdO4", "space_group": "Imma", "property": "refractive index and optical absorption", "method": {"name": "r²SCAN+U by independent particles, moved to HSE06's gap, without excitons, local fields, phonons or spin–orbit coupling", "program": "dft", "known_error": "We have no test on magnets, and in our tests on 54 other crystals with direct gaps over 1.2 eV, it missed the refractive index measured below the gap by 3% on average."}, "notes": ["HSE06 can hold up moments and open a false gap in a compound that is really a metal, as many with one d electron or a mixed valence are.", "The onsets share the error of HSE06's gap. In our tests on 44 magnetic insulators of 3d metals, HSE06 missed the measured gap, mostly an edge of absorption, by 0.7 eV on average, and was usually too wide.", "The remaining notes are on the crystal's structure and ground state.", "In our tests on oxides of divalent Mn or Ni, the gap in r²SCAN with a U was mostly too narrow, by up to 1.8 eV.", "r²SCAN+U can choose the wrong magnetic order, or give one to a crystal that really has none."], "caution": "Some of these results are doubtful; see the notes after them.", "structure": {"cell": {"a": 5.604, "b": 5.757, "c": 8.079}, "sites": [["Be", "4e", 0, 0.25, 0.6478], ["Ni", "4c", 0.25, 0.25, 0.25], ["Pd", "4a", 0, 0, 0], ["O", "8h", 0, 0.0067, 0.7514], ["O", "8i", 0.2488, 0.25, 0.5065]], "relaxed_in": "r²SCAN+U (U = 2.4 eV on Ni)", "starting_structure": "a calculated one from the Alexandria database"}, "values": {"refractive_index_at_long_wavelengths": 2.54, "electronic_permittivity": 6.45, "refractive_index_at_589_nm": 2.81, "refractive_index_at_589_nm_by_polarisation": {"along a": 2.81, "along b": 2.75, "along c": 2.88}, "birefringence_at_long_wavelengths": 0.083, "birefringence_at_589_nm": 0.133, "abbe_number": null, "onset_of_direct_absorption_at_1_per_μm_eV": 2.27, "onset_above_band_gap_eV": 0.77, "onset_of_direct_absorption_at_10_per_μm_eV": 2.93, "direct_absorption_at_589_nm_per_μm": 0.17, "efficiency_of_an_ideal_solar_cell_0.5_μm_thick_by_direct_absorption_percent": 11.3}, "ground_state": {"method": "r²SCAN+U", "program": "dft", "energy_above_hull_meV_per_atom": 101, "magnetic_order": "antiferromagnetic"}, "notes_on_the_results": {"notes": ["Every transition is moved up by 1.12 eV, which makes the least direct gap 1.52 eV, as in HSE06. The band gap in HSE06 is 1.50 eV, and without phonons nothing is absorbed between the two.", "The transition across r²SCAN+U's least direct gap is forbidden or nearly so: its Kane energy 2|p|²/m is under 0.01 eV. No transition at that point up to 3.0 eV higher has a mean Kane energy of 1 eV.", "Direct absorption that is under 1 per μm, but can still matter in a thick piece, begins at the least direct gap of 1.52 eV.", "The polarisations' onsets lie close together: their spread, from where one reaches 1 per μm to where all do, is 0.07 eV.", "Up to 9 eV, the mean ε₂, smoothed by 0.1 eV, has peaks of 7.2 at 4.7 eV and 7.7 at 6.0 eV.", "Light of 589 nm lies above the direct gap, so the index there is the real part of a complex one, which we haven't tested and which can change fast with the wavelength. The mean index rises by 0.2811 from 656 to 486 nm, for an Abbe number of 6.5, which doesn't count, since the crystal absorbs at or near those wavelengths.", "Sunlight (AM1.5G) offers 29.0 mA/cm² above the band gap of 1.50 eV, of which a film 500 nm thick on a mirror, with no reflection at its front, absorbs 10.5. With only the radiative loss of a perfect absorber with that gap, a film's efficiency would be 11.3%. That is as uncertain as the absorption near the edge.", "The shift exceeds the gap that it corrects, so the strength of the absorption near the edge is uncertain. Where that absorption is strong, the index is uncertain too, even at long wavelengths. In a magnet one shift for all transitions is crude, and those within an ion's own shell, which colour many such crystals, are missing."]}, "run_times": {"this_property": ["HSE06 single point with band energies (28 atoms, 36 k-points, bands at 6 k-points, spin-polarised): 41 s on 16 vCPUs (AMD EPYC).", "r²SCAN+U single point with independent-particle optics (28 atoms, 150 k-points, 75-point k-mesh for the optics, 230 bands, k·p interpolation between the k-points, spin-polarised): 88 s on 16 vCPUs (Intel Xeon).", "r²SCAN+U single point with independent-particle optics (28 atoms, 150 k-points, 1 k-point for the optics, 72 empty bands, spin-polarised): 1.7 min on 16 vCPUs (Intel Xeon).", "Together these used 61 vCPU-minutes."]}}